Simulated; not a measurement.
{"formula": "AgCN4H4", "space_group": "P-1", "property": "Bader charges", "method": {"name": "r²SCAN+rVV10, with Bader's analysis of the density", "program": "our DFT code", "known_error": "In our tests on over 100 crystals, our DFT code's and VASP's mean charges of an element differed by 0.01 e in the median, and by about 0.3 e at most, in perchlorates, where our DFT code's match a calculation with all the electrons."}, "notes": ["Sites are numbered by element in the order of the structure's list, and are given only where an element's atoms differ by 0.05 e or more.", "A Bader charge is not an oxidation state: in a salt it's usually smaller, and in an alloy it also counts how the atoms share the space.", "Our own script averages the atoms' charges, and gives any maximum of the density on a bond between two like atoms of a non-metal or metalloid to those atoms.", "The remaining notes are on the crystal's structure and ground state.", "r²SCAN makes azides too stable beside N₂. So an azide can seem stable though the real one would release energy by giving off N₂.", "The gap in r²SCAN+rVV10 is typically 20 to 30% too narrow, by our tests."], "caution": "The crystal's structure or ground state is in some doubt; see the notes after the results.", "structure": {"cell": {"a": 5.626, "b": 5.937, "c": 6.31, "alpha": 67.57, "beta": 73.72, "gamma": 86.89}, "sites": [["Ag", "2i", 0.0712, 0.0669, 0.2413], ["C", "2i", 0.3853, 0.5728, -0.0003], ["N", "2i", 0.1774, 0.4392, 0.2069], ["N", "2i", 0.2057, 0.1759, 0.7732], ["N", "2i", 0.3639, 0.788, 0.4105], ["N", "2i", 0.4222, 0.1913, 0.679], ["H", "2i", 0.0248, 0.5406, 0.2036], ["H", "2i", 0.2163, 0.4263, 0.3593], ["H", "2i", 0.3322, 0.6063, 0.8366], ["H", "2i", 0.4268, 0.7516, -0.0008]], "relaxed_in": "r²SCAN+rVV10", "starting_structure": "a measured one from the Crystallography Open Database"}, "values": {"mean_charges_e": {"Ag": 0.61, "C": 0.34, "N": -0.46, "H": 0.23}, "charges_of_unlike_sites_e": {"N1": -1.11, "N2": -0.32, "N3": -0.2, "N4": -0.23, "H1": 0.43, "H2": 0.41, "H3": 0.05, "H4": 0.01}, "mean_basin_volumes_Å3": {"Ag": 19.5, "C": 7.3, "N": 12.5, "H": 4.1}}, "ground_state": {"method": "r²SCAN+rVV10", "program": "our DFT code", "energy_above_hull_meV_per_atom": 302, "magnetic_order": "none"}, "notes_on_the_results": {"notes": ["The remaining notes are on the crystal's structure and ground state.", "Its volume ends 10% smaller than in the measured structure from which it began."]}, "run_times": {"this_property": ["Our DFT code, r²SCAN+rVV10 single point with Bader charges (20 atoms, 240 k-points): 17 s on 16 vCPUs (AMD EPYC)."]}}